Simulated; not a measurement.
{"formula": "MoCo2Zn", "space_group": "Fm-3m", "property": "optical response and colour of a metal", "method": {"name": "r²SCAN", "program": "dft", "known_error": "In our tests on 21 metals, its reflectance near 633 nm missed the measured one by 4 percentage points in the median, but by 19 to 28 in copper, TiN and AuAl₂, and in an earlier test by 38 in VN."}, "notes": ["The spectrum is that of independent particles, without local fields or spin–orbit coupling. The free electrons' damping isn't calculated, but taken as 0.1 eV. The transitions between bands are smeared by 0.1 eV, and their lifetimes, which would smooth peaks and dips, are left out.", "A reflectance is a flat surface's at normal incidence, and the colour is that of its mirror reflection in daylight. They and ε are means over polarisations. The film is free-standing and has that mean ε, and the sunlight is AM1.5G. The sphere is far smaller than the wavelength, and a value for a range is a mean over photon energy.", "These are the figures of the magnetic order that is given, and can change much with that order. The plasma energy and colour can be far off if the moments are false.", "The lowest plasmon is taken as the first energy at which ε₁ rises through zero with an ε₂ under 2, or under 5 if that zero is sharp. The strongest peak of energy loss can lie far higher. Over 8 eV ε₁ often grazes zero, so the plasmon can be many eV wide, and another zero could have counted. Its energy hasn't been tested against measurement.", "The remaining notes are on the crystal's structure and ground state.", "r²SCAN puts the magnetic metals Cr, Fe and Co too low in energy beside many of their compounds, so one that has been made can seem unstable, most of all where that element is among its competing phases.", "r²SCAN can give a metal moments that are too large, or that the real one lacks, and can choose the wrong order."], "caution": "The crystal's structure or ground state is in some doubt; see the notes after the results.", "values": {"unscreened_plasma_energy_of_free_electrons_eV": 2.72, "lowest_plasmon_eV": 16.44, "interband_onset_eV": null, "reflectance_percent": {"450 nm": 67, "550 nm": 69, "633 nm": 68, "650 nm": 67}, "permittivity_at_633_nm": {"ε1": 11, "ε2": 60}, "interband_ε2": {"0.5 eV": 31, "0.75 eV": 29, "1 eV": 21, "1.25 eV": 18, "1.5 eV": 30, "2 eV": 59, "3 eV": 26, "5 eV": 6.7}, "colour_CIELAB": {"L*": 86, "a*": -1, "b*": 1, "C*": 2}, "sunlight_absorbed_by_an_opaque_piece_percent": 38, "daylight_through_a_10_nm_film_percent": 7, "absorption_of_a_small_sphere_in_water_um2_per_um3": {"400 to 700 nm": 6.8, "700 to 1350 nm": 1.5}, "mean_interband_ε2_from_800_to_2500_nm": 25}, "structure": {"cell": {"a": 5.821}, "sites": [["Mo", "4a", 0, 0, 0], ["Co", "8c", 0.25, 0.25, 0.25], ["Zn", "4b", 0.5, 0.5, 0.5]], "relaxed_in": "r²SCAN", "starting_structure": "a calculated one from the Alexandria database"}, "ground_state": {"method": "r²SCAN", "program": "dft", "energy_above_hull_meV_per_atom": 70, "magnetic_order": "ferromagnetic"}, "notes_on_the_results": {"notes": ["The mean ε₁ first rises through zero at 0.34 eV, but with an ε₂ of 42 that is too damped to count as a plasmon. The lowest zero that is sharp, or has little loss, is the plasmon at 16.44 eV.", "Up to 8 eV, the mean ε₂ of the transitions between bands has local peaks of 33 at 0.6 eV and 63 at 1.8 eV. It is already over 1 at 0.3 eV, the lowest energy that is looked at, so no onset is given. A clear window, in which it stays under 1 just above the plasmon, is looked for only where the plasmon lies under 5 eV.", "The absorption of a small sphere of it in water has no strong, clear peak between 0.5 and 5 eV, but rises to 79 μm² per μm³ by 5 eV. The sphere's plasmon needs ε₁ near −3.5 and a small ε₂.", "The remaining notes are on the crystal's structure and ground state.", "The crystal's relaxation moved far from the starting structure.", "The crystal's relaxation began in space group I4/mmm with 4 atoms in the primitive cell, and ended within 0.03 Å of the higher symmetry of space group Fm-3m."]}, "run_times": {"this_property": ["r²SCAN single point with independent-particle optics (4 atoms, 16×16×16 k-mesh, 64 bands, k·p interpolation between the k-points, spin-polarised): 1.8 min on 4 vCPUs (Intel Xeon)."]}}